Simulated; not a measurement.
{"formula": "HfOS", "space_group": "P2_13", "property": "point defect", "of": {"defect": "Nb on Hf's site"}, "method": {"name": "r²SCAN supercell at one k-point, searched from several starting structures in PBEsol, relaxed in VASP, given its energies by single points in our DFT code, corrected for its size, and set against HSE06's band edges", "program": "VASP 6.6.1 for the supercells' structures, with our DFT code for their energies, our DFT code for the band edges and the permittivity, and pydefect 0.10.1 for the correction", "known_error": "Twenty donors' levels were 0.15 eV from measured ones on average, but the seven deeper than 0.1 eV were 0.4 off and the worst 1.4; formation energies were 0.5 eV off for Schottky and Frenkel pairs, nearly all in halides, and a like calculation of neutral oxygen vacancies was 0.8 eV off. All those tests but the oxygen vacancies' had VASP's energies for the supercells, and not our DFT code's. The cells weren't relaxed again in our DFT code, which would usually change the energies only slightly. A capture's relaxation and emission peak are more sensitive to that."}, "notes": ["Charges from +1 to −1 were calculated, in a supercell of 48 atoms whose images lie 9.8 Å apart. There, at one mean-value k-point, away from Γ, VASP relaxed eight defect structures with PBEsol, and then, with r²SCAN, the best at each charge that the defect held. A relaxation stops, often at its first step in the second functional, once it is predicted to gain under 4 meV more in the first or 8 meV in the second, and that gain is counted. One that runs out of steps may have up to 50 meV left. The size correction (after Kumagai and Oba) uses a static permittivity of 15.4.", "Where Nb has a partly filled d or f shell, its levels are less sure, since r²SCAN misplaces such a shell.", "Each charge's spin was chosen in PBEsol, at a k-point that splits degenerate levels, so a higher one may be the true one. Only the nearest neighbours are listed, so longer bonds may be left out. HSE06 often makes so wide a gap too narrow, by a few tenths of an eV or, in the widest, by over 2 eV, so levels may lie further from one edge or both than is given, and one just inside the true gap may be missed. The edges' error also passes into the formation energies of charged states, and of those with a shallow or localised carrier.", "The remaining notes are on the crystal's structure and ground state.", "The gap in r²SCAN is typically 20 to 30% too narrow, by our tests.", "With spin–orbit coupling a gap in r²SCAN is usually too narrow, so it needn't be nearer the real one than the gap without."], "caution": "The crystal's structure or ground state is in some doubt; see the notes after the results.", "values": {"host_band_gap_eV": 4.01, "stable_charges": [1, 0, -1], "transition_levels": [{"charges": "+1/0", "above_valence_band_eV": 2.26, "below_conduction_band_eV": 1.75}, {"charges": "0/-1", "above_valence_band_eV": 2.69, "below_conduction_band_eV": 1.32}], "formation_energy_with_fermi_level_at_valence_band_top_eV": {"+1": -0.82, "0": 1.44, "-1": 4.13}, "formation_energy_with_fermi_level_in_mid_gap_eV": 1.18, "growth_for_these_energies": {"favours_the_defect": "most", "chemical_potentials_from_elements_at_0_K_eV": {"Nb": -2.92, "Hf": -4.72}, "in_equilibrium_with": ["solid HfO₂ from the Materials Project", "solid NbS₂ from the Materials Project"]}, "unpaired_electrons": {"+1": 0, "0": 1, "-1": 2}, "capture_of_a_carrier": {"charge_before": 0, "captures": "hole", "zero_phonon_line_eV": 2.26, "relaxation_energy_eV": 0.48, "mean_phonon_energy_meV": 59, "huang_rhys_factor": null, "classical_barrier_to_nonradiative_capture_eV": null, "emission_peak_if_radiative_eV": 1.78, "emission_width_at_300_K_eV": 0.44}}, "structure": {"cell": {"a": 5.681}, "sites": [["Hf", "4a", 0.32, 0.32, 0.32], ["O", "4a", 0.9048, 0.9048, 0.9048], ["S", "4a", 0.5812, 0.5812, 0.5812]], "relaxed_in": "r²SCAN", "starting_structure": "a calculated one from the Materials Project"}, "ground_state": {"method": "r²SCAN", "program": "our DFT code", "energy_above_hull_meV_per_atom": 0, "magnetic_order": "none"}, "notes_on_the_results": {"notes": ["Aligned by the mean electrostatic potential, HSE06's valence-band top lies 0.40 eV below r²SCAN's, and its conduction-band bottom 0.33 eV above r²SCAN's, whose gap is 3.28 eV with the supercell's settings. These values leave out spin–orbit coupling, which narrows the ground state's gap by 0.11 eV. Unless it is said below, a deep level stays put while those edges move, so its depth changes by that edge's shift.", "The formation energies and levels are from single points in our DFT code with r²SCAN, at the same k-point, on the structures that VASP relaxed: the perfect cell's and the defect's at charges of +1, 0 and −1. The elements' energies are our DFT code's too, as the chemical potentials are. The structures, the spins, the orbitals that decide which states count and the relaxation that follows a capture are VASP's. So are r²SCAN's own gap and band edges above.", "At a charge of +1, it has 3 O at 2.02 Å and 4 S at 2.49 to 2.66 Å, where Hf had 3 O at 2.08 Å and 4 S at 2.57 to 2.71 Å. At a charge of 0, with one unpaired electron and 90% of the atoms' spin on one Nb, it has 3 O at 2.10 to 2.14 Å and 4 S at 2.54 to 2.69 Å, where Hf had 3 O at 2.08 Å and 4 S at 2.57 to 2.71 Å. At a charge of −1, with two unpaired electrons and 90% of the atoms' spin on one Nb, it has 3 O at 2.21 Å and 4 S at 2.62 to 2.66 Å, where Hf had 3 O at 2.08 Å and 4 S at 2.57 to 2.71 Å.", "At a charge of 0 the defect can capture a hole from the valence-band top, which frees 2.26 eV. The atoms then move, by 1.6 amu^½ Å in mass-weighted distance, and give 0.48 eV to phonons, so the emission peaks at 1.78 eV. Of that relaxation, 0.18 eV is the correction for the cell's size, mostly for the ions' polarisation beyond it. The motion and its forces are only those within the cell. By the forces that set off that motion, the phonons' mean energy is 59 meV. That makes the band 0.39 eV wide at half its height in the cold, and 0.44 eV at 300 K. The classical barrier to capture and the Huang–Rhys factor are too sensitive to the small forces that were left on the initial structure to be given. Any error in HSE06's gap passes into these energies. Stiff modes rule the phonons' mean energy, so a Huang–Rhys factor made from it would be a lower bound. In our tests in GaN, this method's emission peaks were 0.15 to 0.9 eV too low.", "O₂ is taken as no richer than at 1000 K and 1 bar, and all else is at 0 K. With the Fermi level less than 0.82 eV above the valence-band top its energy is below zero, so it would form until it had pushed the Fermi level back.", "The remaining notes are on the crystal's structure and ground state.", "Learned potentials relaxed some other structures of this formula and put them higher, and DFT didn't calculate them, so one may still be lower."]}, "run_times": {"this_property": ["Our DFT code, r²SCAN single point, 5 runs: from 14 s (12 atoms, 54 k-points) to 1.8 min (48 atoms, 1 k-point, spin-polarised) on 4 vCPUs (Intel Xeon), summing to 4.1 min.", "Our DFT code, HSE06 single point with band energies (12 atoms, 32 k-points, bands at 2 k-points): 25 s on 16 vCPUs (AMD EPYC).", "Our DFT code, r²SCAN single point with band energies (12 atoms, 5×5×5 k-mesh, bands at 4 k-points): 9 s on 4 vCPUs (AMD EPYC).", "Our DFT code, r²SCAN DFPT Γ-point phonons, permittivity and Born charges with their ground state (12 atoms, 54 k-points, further k-points of its own for the field's response): 19 s on 16 vCPUs (AMD EPYC).", "pydefect, finite-size charge corrections, 10 runs: 3 to 4 s each on 4 vCPUs (AMD EPYC), summing to 31 s.", "Its runs, timed or not, include those on the perfect crystal, and any on an element, but not those behind its hull of competing phases."]}}